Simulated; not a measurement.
{"title": "H₂O breaking the Si–O back bond of (*O)₃Si(OH), on amorphous SiO₂ with 4.1 OH per nm², at site 1", "sort": "cleavage of a back bond", "process": "chemical etching, by neutral molecules or atoms in a vacuum, with no ions, light or solvent", "equation": "(*O)₃Si(OH) + H₂O(g) → (*O)₂Si(OH)₂ + *OH", "notation": "A star marks an atom that is bound to the rest of the solid, a dot a dangling bond, and (g) one molecule or atom in the gas.", "surface": "amorphous SiO₂ with 4.1 OH per nm². The values are those of this slab's site 1 alone, and a glass's other sites can differ widely, even with the same formula.", "molecules": ["H₂O, water"], "series": [{"series": "A molecule breaks one of a surface atom's bonds (the proton's relay: none; the surface: amorphous SiO₂ with 4.1 OH per nm²; the site: 1; the bond: to *O (a back bond); the atom's end groups: (OH); the atom's bonds to the solid: 3)", "what_changes": "the etchant", "here": "H₂O"}, {"series": "A molecule breaks one of a surface atom's bonds (the etchant: H₂O; the surface: amorphous SiO₂ with 4.1 OH per nm²; the site: 1; the bond: to *O (a back bond); the atom's end groups: (OH); the atom's bonds to the solid: 3)", "what_changes": "the proton's relay", "here": "none"}, {"series": "A molecule breaks one of a surface atom's bonds (the etchant: H₂O; the proton's relay: none; the surface: amorphous SiO₂ with 4.1 OH per nm²; the site: 1; the bond: to *O (a back bond); the atom's bonds to the solid: 3)", "what_changes": "the atom's end groups", "here": "(OH)"}, {"series": "A molecule breaks one of a surface atom's bonds (the etchant: H₂O; the proton's relay: none; the atom's end groups: (OH); the atom's bonds to the solid: 3; the kind of bond: one to the solid)", "what_changes": "the surface and its site, and where an atom has unlike bonds the one that breaks", "here": "amorphous SiO₂ with 4.1 OH per nm²; site 1; (*O)₃Si(OH); bond to *O (a back bond)"}, {"series": "A molecule breaks one of a surface atom's bonds (the etchant: H₂O; the proton's relay: none; the surface: amorphous SiO₂ with 4.1 OH per nm²; the site: 1; the atom's end groups at first: (OH); the kind of bond: one to the solid; the earlier steps' gas: H₂O)", "what_changes": "the number of earlier steps on that atom", "here": "0, (*O)₃Si(OH), bond to *O (a back bond)"}], "method": {"slab": "The slab was cut from a glass that the learned potential PET-MAD-S 1.6 quenched from the melt, and that r²SCAN+rVV10 relaxed to zero stress. Its lower part is held, and the cut bonds there are capped with H or OH. That potential chose which silanols to condense, and annealed the top, and r²SCAN+rVV10 then chose among several forms. For this record DFT relaxed all but the 34 held atoms of the slab's 101 (Si₂₉H₁₂O₆₀), in a periodic cell of 12.05 by 12.04 Å at 91° (1.45 nm²) that is 25 Å high.", "dft": "Plane-wave PAW DFT, with a cutoff of 540 eV (around which the plane waves fade out), the Γ point alone, Gaussian smearing of 0.01 eV and a dipole correction. Each gas is one molecule in a box, at the same cutoff. Structures were converged on r²SCAN+rVV10's own forces, to 0.03 eV/Å unless a doubt says otherwise, by our optimiser, in which a learned potential only chooses the next point. Each energy is then a single point with a search for lower electronic states, magnetic ones included. The values in HSE06-D3(BJ), rev-vdW-DF2, RPBE and ωB97M-V are such single points on r²SCAN+rVV10's structures, and not those methods' own minima or saddles. RPBE has no dispersion term, so can put a state that dispersion binds, as it does a large adsorbed molecule, far too high.", "search": "Paths were searched with the potential PET-MAD (PET-MAD-S 1.6, learned from r²SCAN without spin), with D3(BJ) added. From 3 choices of reacting atoms it relaxed 179 poses with the bonds half made, tried to climb from 26 of them to saddles, and drove the bonds from 16 other starts, and found 40 paths, repeats included. 9 of the lowest paths were then tried in DFT. The record gives one that runs downhill from the gas if there is one, and otherwise the lowest, preferring those without side reactions. Each saddle has a negative curvature in DFT, and was followed down on both sides. A lower path, or another reaction altogether, may exist. Any barrier between the gas and the path's start wasn't searched for in DFT. Beside those counts, a second search from 40 new starts, with another learned potential, offered DFT two further paths. The path that is given came from it. The lowest product was also sought by a second search, from new starts.", "clusters": "A value “on a cluster” is the slab's in ωB97M-V, plus the named method's less ωB97M-V's on H10O8Si3, which is cut from each structure around the reacting atoms, with H on its 6 cut bonds. A gas is its own cluster. Those runs are the DFT code's, all-electron and scalar-relativistic, with the functionals in x2c-TZVPPall with added diffuse functions, and with no counterpoise correction. CCSD(T) is on restricted Hartree–Fock orbitals, with a frozen core and frozen natural orbitals, in x2c-TZVPPall, and MP2 adds the step to x2c-QZVPPall with diffuse functions, without extrapolating. Whatever the cluster leaves out, such as most of a molecule's binding by dispersion, stays the hybrid's. As a test of the cut, the change from r²SCAN+rVV10 to ωB97M-V in the barrier differs by 0.07 eV between cluster and slab, or 4% of that value. The lowest product has a cluster of its own, around its reacting atoms and any other changed bonds, which is cut from the surface before the step too. No test of that cut is given.", "zero_point_terms": "They are harmonic, from the vibrations of 10 atoms at and around the reacting bonds, with all the others held.", "warnings": "The optimiser's points go through the program's interface for dynamics, which can warn of a trajectory's energy whenever the search jumps to an unrelated structure. A real change of electronic state at a given structure shows against its single point, and is then listed as a doubt."}, "known_errors": ["Where 17 saddles from the same search were set against experiments, mostly for small molecules on silicon and metals, r²SCAN+rVV10's energy from the gas was off by 0.38 eV on average (70% of their mean size), and too low in 16. Against seven measured activation energies of eliminations from silanes, halodisilanes and germanes in the gas, r²SCAN+rVV10 with zero-point terms was off by 0.18 eV on average (8%), and missed our mark on the changes between like reactions (0.28 eV off, or about 100% of their mean size). On those molecules ωB97M-V (7%) and CCSD(T) (5%) met our marks. The highest step of one atom's removal didn't predict the measured activation energies of eight whole etches of Si and SiO₂, and missed our mark. Three of those, all by halogens or their atoms, had a stage for which no path to a stable product was found, and the other five were off by 0.8 eV on average (about 80%).", "In a random 44 steps with a whole barrier, a harder search from another seed moved that by a mean 0.04 eV (3%), and lowered no highest saddle by over 0.05 eV, but in two it found only a barrier 0.3 or 0.5 eV (5 or 48%) higher. Of eight with a partial or stray path, it lowered one by 1.05 eV (75% of those barriers' mean). Of 11 with no barrier, it gave a saddle in one. ", "Energies are electronic ones, extrapolated to no smearing, with no zero-point, thermal or entropy terms and no spin–orbit coupling. They hold for this slab and coverage, and the slab's size wasn't varied for this case."], "doubts": ["This is one patch of 1.5 nm² of one glass, whose sites differ from each other and from other patches'. It has strained small rings, and hollows about 5 Å deep.", "Some of these results are doubtful; see the notes after them."], "reacting_bonds": {"mechanism_searched": "The reacting Si atom gains OH, and the O atom from which it parts gains H.", "site_and_mechanism": "directly", "bonds_to_form": ["Si74–O102", "O78–H103"], "bonds_to_break": ["O102–H103", "Si74–O78"]}, "outcome": "Two saddles were found on the path.", "values": [{"quantity": "barrier", "definition": "The energy of saddle 1 less that of the adsorbed complex. It's the path's largest rise from a minimum to a later saddle. The path itself starts 0.58 eV above the latter, and no barrier between those two was calculated.", "eV": {"r²SCAN+rVV10": 1.6, "CCSD(T) on a cluster": 1.73, "HSE06-D3(BJ)": 1.71, "rev-vdW-DF2": 1.57, "RPBE": 1.79, "ωB97M-V": 1.58}, "agreement": "The slab's 4 methods with dispersion span 0.14 eV, or 9% of r²SCAN+rVV10's value.", "zero_point_term_to_add_eV": {"r²SCAN+rVV10": -0.04}}, {"quantity": "saddle's energy from the gas", "definition": "The energy of saddle 1 less that of the reactants apart. It's negative where the saddle lies below the gas's level.", "eV": {"r²SCAN+rVV10": 0.85, "CCSD(T) on a cluster": 1.07, "HSE06-D3(BJ)": 0.97, "rev-vdW-DF2": 0.85, "RPBE": 1.34, "ωB97M-V": 0.92}, "agreement": "The slab's 4 methods with dispersion agree on the sign, and span 0.12 eV, or 14% of r²SCAN+rVV10's value. RPBE, without dispersion, has the same sign as r²SCAN+rVV10.", "zero_point_term_to_add_eV": {"r²SCAN+rVV10": 0.07}}, {"quantity": "reverse barrier", "definition": "The energy of saddle 1 less that of the path's end. It's the largest such rise on the way back from the path's end.", "eV": {"r²SCAN+rVV10": 1.97, "CCSD(T) on a cluster": 2.13, "HSE06-D3(BJ)": 2.1, "rev-vdW-DF2": 1.92, "RPBE": 2.23, "ωB97M-V": 1.98}, "agreement": "The slab's 4 methods with dispersion span 0.18 eV, or 9% of r²SCAN+rVV10's value.", "zero_point_term_to_add_eV": {"r²SCAN+rVV10": -0.01}}, {"quantity": "adsorption energy", "definition": "The energy of the adsorbed complex less that of the reactants apart. It's negative where the gas binds, before it reacts. Only places near the reacting sites were searched.", "eV": {"r²SCAN+rVV10": -0.75, "CCSD(T) on a cluster": -0.66, "HSE06-D3(BJ)": -0.74, "rev-vdW-DF2": -0.72, "RPBE": -0.44, "ωB97M-V": -0.67}, "agreement": "The slab's 4 methods with dispersion agree on the sign, and span 0.08 eV, or 11% of r²SCAN+rVV10's value. RPBE, without dispersion, has the same sign as r²SCAN+rVV10.", "zero_point_term_to_add_eV": {"r²SCAN+rVV10": 0.11}}, {"quantity": "reaction energy", "definition": "The energy of the path's end less that of the reactants apart. It's negative where the step releases energy. The product is the minimum in which this path ends, and may not be the lowest.", "eV": {"r²SCAN+rVV10": -1.12, "CCSD(T) on a cluster": -1.05, "HSE06-D3(BJ)": -1.13, "rev-vdW-DF2": -1.08, "RPBE": -0.88, "ωB97M-V": -1.06}, "agreement": "The slab's 4 methods with dispersion agree on the sign, and span 0.07 eV, or 6% of r²SCAN+rVV10's value. RPBE, without dispersion, has the same sign as r²SCAN+rVV10.", "zero_point_term_to_add_eV": {"r²SCAN+rVV10": 0.08}}, {"quantity": "reaction energy to the lowest product found", "definition": "The same equation's energy, to the lowest product of a separate search over sites and conformers, which a learned potential proposed and DFT relaxed. No path to that product was calculated. This case's series take this value. Its route or site: directly. In it Si74 is bonded to O77, O98, O63 and O102; O78 is bonded to H103 and Si71; O102 is bonded to H104 and Si74; H103 is bonded to O78.", "eV": {"r²SCAN+rVV10": -1.27, "CCSD(T) on a cluster": -1.19, "HSE06-D3(BJ)": -1.26, "rev-vdW-DF2": -1.22, "RPBE": -1.04, "ωB97M-V": -1.23}, "agreement": "The slab's 4 methods with dispersion agree on the sign, and span 0.05 eV, or 4% of r²SCAN+rVV10's value. RPBE, without dispersion, has the same sign as r²SCAN+rVV10."}], "rate_constants": {"about": "log₁₀ of rates in s⁻¹ over one saddle at one site, by harmonic transition-state theory. Each takes its method's energies, and r²SCAN+rVV10's quantum vibrations of the atoms that the zero-point terms cover, with those under 50 cm⁻¹ raised to that. The spread is that of the methods with dispersion. It isn't the whole error, since tunnelling, other paths, anharmonic motion and the other atoms' entropy are left out. None is given where a barrier is too low for the theory, or from a molecule that the method binds by under 3kT. They haven't been checked against measurements, and aren't rates of growth or etching.", "tables": [{"of": "From the gas over saddle 1. It's for a free site and an ideal gas at 1 Torr, and holds while adsorbed molecules mostly desorb again. None is given where they would mostly fill the site.", "rates": [{"celsius": 25, "log10_per_second": {"r²SCAN+rVV10": null, "CCSD(T) on a cluster": -17.2, "HSE06-D3(BJ)": null, "rev-vdW-DF2": null, "RPBE": -21.8, "ωB97M-V": -14.5}}, {"celsius": 250, "log10_per_second": {"r²SCAN+rVV10": -7.0, "CCSD(T) on a cluster": -9.1, "HSE06-D3(BJ)": -8.1, "rev-vdW-DF2": -6.9, "RPBE": -11.7, "ωB97M-V": -7.6}, "spread_in_decades": 2.2}, {"celsius": 600, "log10_per_second": {"r²SCAN+rVV10": -3.5, "CCSD(T) on a cluster": -4.8, "HSE06-D3(BJ)": -4.2, "rev-vdW-DF2": -3.4, "RPBE": -6.3, "ωB97M-V": -3.9}, "spread_in_decades": 1.4}]}, {"of": "From the adsorbed complex over saddle 1. The molecule can desorb instead, so this doesn't rank gases by how readily they react.", "rates": [{"celsius": 25, "log10_per_second": {"r²SCAN+rVV10": -14.0, "CCSD(T) on a cluster": -16.2, "HSE06-D3(BJ)": -15.7, "rev-vdW-DF2": -13.4, "RPBE": -17.1, "ωB97M-V": -13.7}, "spread_in_decades": 2.8}, {"celsius": 250, "log10_per_second": {"r²SCAN+rVV10": -2.6, "CCSD(T) on a cluster": -3.8, "HSE06-D3(BJ)": -3.6, "rev-vdW-DF2": -2.2, "RPBE": -4.4, "ωB97M-V": -2.4}, "spread_in_decades": 1.6}, {"celsius": 600, "log10_per_second": {"r²SCAN+rVV10": 3.4, "CCSD(T) on a cluster": 2.7, "HSE06-D3(BJ)": 2.8, "rev-vdW-DF2": 3.6, "RPBE": 2.4, "ωB97M-V": 3.5}, "spread_in_decades": 0.9}]}, {"of": "Backwards from the path's end over saddle 1.", "rates": [{"celsius": 25, "log10_per_second": {"r²SCAN+rVV10": -21.3, "CCSD(T) on a cluster": -23.9, "HSE06-D3(BJ)": -23.3, "rev-vdW-DF2": -20.4, "RPBE": -25.5, "ωB97M-V": -21.4}, "spread_in_decades": 3.5}, {"celsius": 250, "log10_per_second": {"r²SCAN+rVV10": -7.1, "CCSD(T) on a cluster": -8.6, "HSE06-D3(BJ)": -8.3, "rev-vdW-DF2": -6.6, "RPBE": -9.5, "ωB97M-V": -7.2}, "spread_in_decades": 2.0}, {"celsius": 600, "log10_per_second": {"r²SCAN+rVV10": 0.4, "CCSD(T) on a cluster": -0.5, "HSE06-D3(BJ)": -0.3, "rev-vdW-DF2": 0.7, "RPBE": -1.1, "ωB97M-V": 0.3}, "spread_in_decades": 1.2}]}]}, "states": {"about": "All of these are r²SCAN+rVV10's, unless a key names another method. An atom's number is its place in the cell, and a bonded neighbour is any atom within about 1.3 times the sum of the covalent radii, which at a saddle can be a mere contact. Energies count from the surface before the step, with any arriving gas far away. An imaginary wavenumber is from DFT's curvature along a direction that the optimiser's model gave, so its size is a lower limit. Stiff vibrations are the harmonic ones above 1300 cm⁻¹, of the atoms around the reacting bonds alone. A slab's gap and edges are those of the whole thin slab at its k-points, surface states and underside included, so they aren't the material's own. Where a molecule has no bound empty level, its LUMO is a state of its box. The dipole is the whole cell's, and is positive where its positive end is on top.", "in_order": [{"state": "the surface before the step", "is": "a minimum", "lengths_Å": {"Si74–O78": 1.64}, "stiff_vibrations_per_cm": [3476], "bonded_neighbours_Å": {"Si74": "O98 1.59, O77 1.61, O78 1.64, O63 1.65", "O78": "Si71 1.61, Si74 1.64"}, "bader_charges_e": {"Si74": 3.35, "O78": -1.69}, "gap_eV": {"r²SCAN+rVV10": 6.22, "HSE06-D3(BJ)": 7.34}, "band_edges_from_the_vacuum_eV": {"r²SCAN+rVV10": {"highest_filled": -8.15, "lowest_empty": -1.93}, "HSE06-D3(BJ)": {"highest_filled": -9.09, "lowest_empty": -1.75}}, "dipole_e_Å": -0.49, "angles_deg": {"Si74–O78–Si71": 153}}, {"state": "the arriving gas", "is": "a molecule of H₂O", "lengths_Å": {"O102–H103": 0.96}, "stiff_vibrations_per_cm": [1642, 3811, 3913], "bonded_neighbours_Å": {"O102": "H103 0.96, H104 0.96", "H103": "O102 0.96"}, "bader_charges_e": {"O102": -1.13, "H103": 0.57}, "homo_lumo_gap_eV": {"r²SCAN+rVV10": 7.22, "HSE06-D3(BJ)": 7.97}}, {"state": "the adsorbed complex", "is": "a minimum off the path, the lowest that was found with the gas whole, which may lie at another site", "energy_eV": -0.75, "lengths_Å": {"O102–H103": 0.98, "H103–O98": 1.76, "O102–H101": 1.82}, "stiff_vibrations_per_cm": [1657, 3136, 3391, 3850], "bonded_neighbours_Å": {"O98": "H99 0.99, Si74 1.61", "H101": "O100 0.97", "O102": "H104 0.96, H103 0.98", "H103": "O102 0.98"}, "bader_charges_e": {"O98": -1.5, "H101": 0.65, "O102": -1.21, "H103": 0.64, "sum over the atoms from the gas": 0.02}, "gap_eV": {"r²SCAN+rVV10": 6.38, "HSE06-D3(BJ)": 7.5}, "dipole_e_Å": -0.15}, {"state": "the path's start", "is": "a minimum", "energy_eV": -0.17, "lengths_Å": {"Si74–O102": 1.97, "O78–H103": 2.55, "O102–H103": 0.97, "Si74–O78": 1.69}}, {"state": "saddle 1", "is": "a saddle", "energy_eV": 0.85, "lengths_Å": {"Si74–O102": 1.74, "O78–H103": 2.33, "O102–H103": 1.0, "Si74–O78": 2.25}, "angles_deg": {"H103–O102–Si74": 123, "O78–Si74–O102": 80, "O102–H103–O78": 93, "Si74–O78–H103": 64}, "imaginary_wavenumber_per_cm": 133, "stiff_vibrations_per_cm": [1642, 2603, 3091, 3888], "bonded_neighbours_Å": {"Si74": "O77 1.61, O63 1.63, O98 1.65, O102 1.74, O78 2.25", "O78": "Si71 1.58, Si74 2.25", "O102": "H103 1.00, H104 1.03, Si74 1.74", "H103": "O102 1.00"}, "bader_charges_e": {"Si74": 3.33, "O78": -1.61, "O102": -1.41, "H103": 0.68, "sum over the atoms from the gas": -0.05}, "gap_eV": {"r²SCAN+rVV10": 5.6, "HSE06-D3(BJ)": 6.59}, "dipole_e_Å": -0.09}, {"state": "intermediate 1", "is": "a minimum", "energy_eV": 0.44, "lengths_Å": {"Si74–O102": 1.73, "O78–H103": 2.57, "O102–H103": 1.0, "Si74–O78": 3.04}, "other_bonds_since_the_reactants": "Si69–O78 formed"}, {"state": "saddle 2", "is": "a saddle", "energy_eV": 0.56, "lengths_Å": {"Si74–O102": 1.73, "O78–H103": 1.79, "O102–H103": 1.01, "Si74–O78": 3.06}, "angles_deg": {"H103–O102–Si74": 105, "O78–Si74–O102": 61, "O102–H103–O78": 148, "Si74–O78–H103": 46}, "imaginary_wavenumber_per_cm": 140, "stiff_vibrations_per_cm": [1507, 2681, 3054, 3865], "bonded_neighbours_Å": {"Si74": "O77 1.57, O98 1.60, O63 1.61, O102 1.73", "O78": "Si71 1.60, Si69 1.99", "O102": "H103 1.01, H104 1.02, Si74 1.73", "H103": "O102 1.01"}, "bader_charges_e": {"Si74": 3.34, "O78": -1.63, "O102": -1.41, "H103": 0.66, "sum over the atoms from the gas": -0.06}, "gap_eV": {"r²SCAN+rVV10": 5.65, "HSE06-D3(BJ)": 6.67}, "dipole_e_Å": -0.2, "other_bonds_since_the_reactants": "Si69–O78 formed"}, {"state": "the path's end", "is": "a minimum", "energy_eV": -1.12, "lengths_Å": {"Si74–O102": 1.63, "O78–H103": 0.98, "O102–H103": 1.77, "Si74–O78": 3.66}, "stiff_vibrations_per_cm": [3384, 3461, 3885], "bonded_neighbours_Å": {"Si74": "O77 1.61, O98 1.62, O102 1.63, O63 1.63", "O78": "H103 0.98, Si71 1.62", "O102": "H104 0.98, Si74 1.63", "H103": "O78 0.98"}, "bader_charges_e": {"Si74": 3.35, "O78": -1.48, "O102": -1.48, "H103": 0.66, "sum over the atoms from the gas": -0.17}, "gap_eV": {"r²SCAN+rVV10": 6.3, "HSE06-D3(BJ)": 7.42}, "dipole_e_Å": -0.53}]}, "structures": {"about": "Positions in Å of the reacting groups and the atoms that hold them, with the vacuum along +z. The minima and saddles are r²SCAN+rVV10's. The slab is periodic in its plane, so two bonded atoms may be printed a cell apart.", "the path's start": "O63 7.16 2.80 13.54; Si69 6.14 -0.67 14.37; Si71 10.31 0.57 14.47; Si74 7.57 1.94 14.91; O77 6.30 0.83 14.87; O78 8.75 0.73 14.85; O98 7.08 2.67 16.32; O102 9.11 3.15 15.09; H103 9.76 2.88 15.76; H104 8.77 4.05 15.38", "saddle 1": "O63 6.98 2.74 13.37; Si69 6.28 -0.65 14.48; Si71 9.93 0.52 14.33; Si74 6.90 2.17 14.89; O77 6.08 0.82 15.17; O78 8.35 0.52 14.39; O98 6.01 3.35 15.62; O102 8.23 2.60 15.92; H103 9.07 2.07 15.97; H104 8.36 3.63 15.87", "saddle 2": "O63 6.69 3.02 13.25; Si69 6.49 -0.69 14.50; Si71 9.91 0.17 14.39; Si74 6.32 2.42 14.71; O77 5.99 0.89 14.85; O78 8.31 0.10 14.53; O98 5.27 3.38 15.45; O102 7.80 2.51 15.61; H103 8.29 1.66 15.40; H104 8.30 3.40 15.49", "the path's end": "O63 6.69 3.06 13.23; Si69 6.20 -0.66 14.37; Si71 10.68 0.36 14.59; Si74 6.51 2.48 14.75; O77 6.23 0.90 14.75; O78 9.35 0.31 15.52; O98 5.26 3.26 15.42; O102 7.89 2.63 15.60; H103 8.89 1.17 15.66; H104 8.16 3.56 15.68"}, "notes_on_the_results": {"doubts": ["The path's start lies 0.58 eV above the adsorbed complex. No path up to it was converged, so a higher saddle may lie there."]}, "run_times": ["search for the lowest product with the learned potential PET-MAD and D3(BJ) (104 atoms): 613 s on 16 vCPUs (AMD EPYC).", "search for the step's paths with the learned potential PET-MAD and D3(BJ) (104 atoms): 4,069 s on 16 vCPUs (AMD EPYC).", "starts for a second search with the learned potential PET-MAD and D3(BJ) (104 atoms): 589 s on 8 vCPUs (AMD EPYC).", "searches for saddles and their ends with a learned potential, and not DFT (104 atoms): 136 s on one shared H100.", "single points on a second search's paths with the learned potential PET-MAD and D3(BJ) (104 atoms): 267 s on 4 vCPUs (AMD EPYC).", "r²SCAN+rVV10 relaxation, with the learned potential PET-MAD choosing the steps, 9 runs (101 to 104 atoms): 34 to 218 s each on 16 vCPUs (AMD EPYC, Intel Xeon).", "r²SCAN+rVV10 single point, with a search for lower electronic states, 14 runs (101 to 104 atoms): 42 to 169 s each on 16 vCPUs (AMD EPYC, Intel Xeon, Intel Xeon 6975P-C).", "r²SCAN+rVV10 relaxation of a molecule in the DFT code, with the learned potential PET-MAD choosing the steps (3 atoms): 9 s on 8 vCPUs (AMD EPYC).", "r²SCAN+rVV10 single point of a molecule in the DFT code, with a search for lower electronic states (3 atoms): 13 s on 8 vCPUs (AMD EPYC).", "r²SCAN+rVV10 search for saddles and their ends in the DFT code, with the learned potential PET-MAD choosing the steps (104 atoms): 1,522 s on 16 vCPUs (AMD EPYC).", "first guesses at the step's saddles with the learned potential PET-MAD and D3(BJ) (104 atoms): 478 s on 16 vCPUs (AMD EPYC).", "relaxations with a learned potential, and not DFT (104 atoms): 68 s on one shared H100.", "checks of the proposed structures with the learned potential PET-MAD and D3(BJ) (104 atoms): 27 s on 8 vCPUs (AMD EPYC).", "rev-vdW-DF2 single point, with a search for lower electronic states, 2 runs (101 to 104 atoms): 34 to 38 s each on 16 vCPUs (AMD EPYC, Intel Xeon).", "RPBE single point, with a search for lower electronic states, 2 runs (101 to 104 atoms): 28 to 38 s each on 16 vCPUs (AMD EPYC).", "HSE06-D3(BJ) single point, with a search for lower electronic states, 2 runs (101 to 104 atoms): 15 to 22 s each on one H200.", "ωB97M-V single point, with a search for lower electronic states (104 atoms): 20 s on one H200.", "rev-vdW-DF2 single point of a molecule in the DFT code, with a search for lower electronic states (3 atoms): 9 s on 8 vCPUs (AMD EPYC).", "RPBE single point of a molecule in the DFT code, with a search for lower electronic states (3 atoms): 6 s on 8 vCPUs (AMD EPYC).", "HSE06-D3(BJ) single point of a molecule in the DFT code, with a search for lower electronic states (3 atoms): 11 s on 8 vCPUs (AMD EPYC).", "ωB97M-V single point of a molecule in the DFT code, with a search for lower electronic states (3 atoms): 30 s on 8 vCPUs (AMD EPYC).", "ωB97M-V single point, with a search for lower electronic states (101 atoms): 30 s on one H100.", "rev-vdW-DF2 single points on 4 structures in the DFT code, with a search for lower electronic states (104 atoms): 160 s on 16 vCPUs (AMD EPYC).", "RPBE single points on 4 structures in the DFT code, with a search for lower electronic states (104 atoms): 105 s on 16 vCPUs (AMD EPYC).", "HSE06-D3(BJ) single points on 4 structures in the DFT code, with a search for lower electronic states (104 atoms): 59 s on one H200.", "ωB97M-V single points on 4 structures in the DFT code, with a search for lower electronic states (104 atoms): 91 s on one H200.", "r²SCAN+rVV10 force constants by finite differences in the DFT code, 5 runs (101 to 104 atoms): 442 to 617 s each on 16 vCPUs (AMD EPYC, Intel Xeon).", "r²SCAN+rVV10 force constants by finite differences in the DFT code (3 atoms): 32 s on 8 vCPUs (AMD EPYC).", "single points of a molecule or a capped cluster in HSE06-D3(BJ), ωB97M-V, r²SCAN+rVV10, in a triple-zeta basis, in the DFT code, 8 runs (3 to 21 atoms): 2 to 28 s each on 8 vCPUs (AMD EPYC, AMD EPYC 9755).", "CCSD(T) of a molecule or a capped cluster in a triple-zeta basis, with MP2 in a quadruple-zeta one, in the DFT code, 5 runs (18 to 21 atoms): 46 to 136 s each on 32 vCPUs (AMD EPYC, Intel Xeon).", "CCSD(T) of a molecule or a capped cluster in a triple-zeta basis, with MP2 in a quadruple-zeta one, in the DFT code (3 atoms): 3 s on 8 vCPUs (AMD EPYC).", "CCSD(T) of a molecule or a capped cluster in a triple-zeta basis, with MP2 in a quadruple-zeta one, in the DFT code, 2 runs (12 to 15 atoms): 26 to 43 s each on 16 vCPUs (AMD EPYC 9755)."]}